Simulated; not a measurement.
{"formula": "Tl4InBr7", "space_group": "C2/m", "property": "orbital make-up of the electronic states", "method": {"name": "r²SCAN+rVV10, with Löwdin's projections of the states", "program": "our DFT code", "known_error": "In our tests on 61 crystals, our DFT code and VASP agreed within 0.05 eV on a centre and 1 point on a share nine times in ten, but another choice of orbitals often changes a share by 10 to 60% of itself, and typically moves a centre by 0.1 eV, or by 0.3 for an early metal's d and 0.7 for a metal's p."}, "notes": ["Our DFT code projects the states on free atoms' orbitals, made orthogonal by Löwdin's method, and our own script averages over energy, so counts and shares are approximate.", "A shell's centre is the mean energy of the middle 80% of its filled states, over all its element's atoms, and its marks are the means around their 10% and 90% points. Its count includes its share of the bonds, so a formally empty shell has one too.", "Energies are from the valence-band top, and states are counted down to −17 eV. A shell may have gaps between its marks, so its centre is a mean and needn't be a level. Weight in a distant band can pull a mark far out, and the centre too.", "The shares of the highest filled and the lowest empty state are means over any states that are degenerate with them. Those within 0.3 eV can differ, since a flatter band nearby can outweigh that state.", "The rest of the states lies in shells that aren't named, such as most elements' outer s, or in no orbital, as between the atoms.", "These states are calculated without spin–orbit coupling, which would split Br 4p, In 5p and Tl 6p.", "The remaining notes are on the crystal's structure and ground state.", "Without spin–orbit coupling, the gap in r²SCAN+rVV10 of a halide of Tl or Pb is typically about 10% too narrow."], "caution": "The crystal's structure or ground state is in some doubt; see the notes after the results.", "structure": {"cell": {"a": 15.652, "b": 5.52, "c": 10.917, "beta": 119.58}, "sites": [["Tl", "4i", 0.273, 0, 0.6814], ["Tl", "4i", 0.4295, 0, 0.2452], ["In", "2a", 0, 0, 0], ["Br", "2b", 0, 0.5, 0], ["Br", "4i", 0.068, 0, 0.2749], ["Br", "4i", 0.1785, 0, 1.0361], ["Br", "4i", 0.3548, 0, 0.4665]], "relaxed_in": "r²SCAN+rVV10", "starting_structure": "a calculated one from the Alexandria database"}, "values": {"filled_shells": {"Tl 6s": {"electrons_per_atom": 2.0, "centre_eV": -3.48, "lower_mark_eV": -4.7, "upper_mark_eV": -0.4}, "Tl 6p": {"electrons_per_atom": 0.8, "centre_eV": null, "lower_mark_eV": null, "upper_mark_eV": -0.8}, "In 5s": {"electrons_per_atom": 0.9, "centre_eV": -6.2, "lower_mark_eV": -14.0, "upper_mark_eV": -3.9}, "In 5p": {"electrons_per_atom": 1.5, "centre_eV": null, "lower_mark_eV": null, "upper_mark_eV": -2.4}, "Br 4p": {"electrons_per_atom": 5.4, "centre_eV": -1.57, "lower_mark_eV": -3.8, "upper_mark_eV": -0.5}}, "shares_within_0.3_eV_of_the_valence_band_top_percent": {"Br 4p": 72, "Tl 6s": 23, "Tl 6p": 3, "the rest": 1}, "shares_within_0.3_eV_of_the_conduction_band_bottom_percent": {"In 5s": 45, "Br 4p": 37, "Tl 6p": 10, "In 5p": 1, "Tl 6s": 1, "the rest": 6}, "shares_of_the_highest_filled_state_percent": {"Br 4p": 72, "Tl 6s": 25, "Tl 6p": 2, "the rest": 1}, "shares_of_the_lowest_empty_state_percent": {"In 5s": 47, "Br 4p": 35, "Tl 6p": 12, "the rest": 5}}, "ground_state": {"method": "r²SCAN+rVV10", "program": "our DFT code", "energy_above_hull_meV_per_atom": 55, "magnetic_order": "none"}, "notes_on_the_results": {"notes": ["Part of Tl 6p lies far down, among the s bands, which pull its lower mark down to −13.9 eV, and can pull its centre too, which comes out at −3.69 eV, so neither is given as a value.", "Part of In 5p lies far down, among the s bands, which pull its lower mark down to −14.4 eV, and can pull its centre too, which comes out at −6.84 eV, so neither is given as a value.", "The remaining notes are on the crystal's structure and ground state.", "The crystal's relaxation moved far from the starting structure."]}, "run_times": {"this_property": ["Our DFT code, r²SCAN+rVV10 single point with density of states (12 atoms, 5×5×5 k-mesh, 11×11×11 k-mesh for the density of states): 2.1 min on 16 vCPUs (Intel Xeon)."]}}